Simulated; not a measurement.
{"formula": "LaInPO", "space_group": "R-3m", "property": "band gap under pressure", "method": {"name": "r²SCAN, from cells of slightly less and more volume with the shape and atoms relaxed, at 0 K", "program": "dft", "known_error": "In our tests of r²SCAN on nine mostly stiff crystals without moments, the gap's dE/d ln V was on average 1.0 eV from the measured one and its dE/dP 7 meV per GPa, though a soft crystal's error per GPa can be many times that."}, "notes": ["The remaining notes are on the crystal's structure and ground state.", "The gap in r²SCAN is typically 20 to 30% too narrow, by our tests."], "values": {"gap_slope_with_pressure_meV_per_GPa": 22.4, "gap_slope_with_log_volume_eV": -1.83, "least_direct_gap_slope_with_log_volume_eV": -5.54, "hydrostatic_bulk_modulus_GPa": 81.9}, "structure": {"cell": {"a": 4.064, "c": 36.991}, "sites": [["La", "6c", 0, 0, 0.2077], ["In", "6c", 0, 0, 0.0377], ["P", "6c", 0, 0, 0.4022], ["O", "6c", 0, 0, 0.1428]], "relaxed_in": "r²SCAN", "starting_structure": "a guess, made by putting other elements into another crystal's structure, and relaxing or resizing it with learned potentials"}, "ground_state": {"method": "r²SCAN", "program": "dft", "energy_above_hull_meV_per_atom": 0, "band_gap_eV": 1.9, "magnetic_order": "none"}, "notes_on_the_results": {"notes": ["With 2% less and more volume (steps of 0.02 in ln V), and the shape and atoms relaxed, the pressure changes by +1.71 and −1.56 GPa, which is a bulk modulus of 81.9 GPa. Each 1% of volume changes a by 0.32% and c by 0.36%.", "The r²SCAN gap changes by +36 meV when squeezed and by −37 meV when stretched, so dE/d ln V is −1.83 eV and dE/dP is 22.4 meV per GPa.", "The least direct gap changes by +110 meV when squeezed and by −112 meV when stretched, so its dE/d ln V is −5.54 eV and its dE/dP is 67.6 meV per GPa."]}, "run_times": {"this_property": ["r²SCAN relaxation in a fixed cell, 5 runs (8 atoms, 256 k-points): from 5 s (1 step) to 11 s (5 steps) on 16 vCPUs (AMD EPYC), summing to 42 s.", "r²SCAN single point with band energies, 3 runs (8 atoms, 64 k-points, bands at 25 k-points): 8 to 9 s each on 4 vCPUs (AMD EPYC), summing to 25 s.", "Together these used 13 vCPU-minutes."]}}